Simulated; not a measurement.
{"formula": "ZnCo(PO4)(OH)", "space_group": "P-1", "property": "electric field gradients and quadrupole couplings", "method": {"name": "r²SCAN+U (U = 2.3 eV on Co)", "program": "dft", "known_error": "In our tests on 74 crystals, none a known magnet or with a U, 83 quadrupole couplings lay typically 10% from the measured ones, but small ones can be far off, and in four salts with nearly degenerate d orbitals Fe's Mössbauer splittings were mostly 1.6 to 3 times too large."}, "notes": ["The gradients are for atoms at rest. Vzz is the tensor's principal value of largest size. A coupling is the size of eQVzz/h, for the isotope's tabulated quadrupole moment Q (Stone, IAEA, INDC(NDS)-0833, 2021). A site's number counts its element's sites in the structure's order.", "The gradients are those of the magnetic state, whose order, uneven filling of the orbitals or slight distortion can give a site a gradient or an asymmetry that the structure's symmetry forbids. Where it makes a site's atoms differ, the largest is given. An NQR line leaves out the hyperfine field of that order, which would split it.", "Our tests had no ²H. Where water or a CH₃, NH₃ or NH₄ group turns, a measured coupling is an average, and can be far smaller.", "The remaining notes are on the crystal's structure and ground state.", "In our tests on oxides, the gap in r²SCAN with a U missed measured ones by 0.5 eV on average, and was about as often too wide as too narrow.", "r²SCAN+U can choose the wrong magnetic order, or give one to a crystal that really has none."], "caution": "Some of these results are doubtful; see the notes after them.", "values": {"sites": {"Zn": {"Vzz_1e21_V_per_m2": 6.85, "asymmetry": 0.6, "isotope": "67Zn", "quadrupole_coupling_size_MHz": 20.2, "highest_NQR_line_MHz": 5.71}, "Co1": {"Vzz_1e21_V_per_m2": 9.37, "asymmetry": 0.84, "Vzz_axis": "at 47° to its shortest bond (to O)", "isotope": "59Co", "quadrupole_coupling_size_MHz": 95.2, "highest_NQR_line_MHz": 18.8}, "Co2": {"Vzz_1e21_V_per_m2": 9.16, "asymmetry": 0.63, "Vzz_axis": "at 54° to its shortest bond (to O)", "isotope": "59Co", "quadrupole_coupling_size_MHz": 93.0, "highest_NQR_line_MHz": 19.1}, "H": {"Vzz_1e21_V_per_m2": 3.82, "asymmetry": 0.04, "isotope": "2H", "quadrupole_coupling_size_MHz": 0.264, "highest_NQR_line_MHz": 0.201}, "P": {"Vzz_1e21_V_per_m2": 1.3, "asymmetry": 0.9}, "O1": {"Vzz_1e21_V_per_m2": 9.3, "asymmetry": 0.62, "isotope": "17O", "quadrupole_coupling_size_MHz": 5.76, "highest_NQR_line_MHz": 1.62}, "O2": {"Vzz_1e21_V_per_m2": 9.41, "asymmetry": 0.4, "isotope": "17O", "quadrupole_coupling_size_MHz": 5.82, "highest_NQR_line_MHz": 1.7}, "O3": {"Vzz_1e21_V_per_m2": 9.5, "asymmetry": 0.45, "isotope": "17O", "quadrupole_coupling_size_MHz": 5.88, "highest_NQR_line_MHz": 1.7}, "O4": {"Vzz_1e21_V_per_m2": 9.59, "asymmetry": 0.37, "isotope": "17O", "quadrupole_coupling_size_MHz": 5.94, "highest_NQR_line_MHz": 1.74}, "O5": {"Vzz_1e21_V_per_m2": 8.97, "asymmetry": 0.75, "isotope": "17O", "quadrupole_coupling_size_MHz": 5.55, "highest_NQR_line_MHz": 1.53}}}, "structure": {"cell": {"a": 5.27, "b": 5.581, "c": 7.371, "alpha": 94.79, "beta": 100.01, "gamma": 92.91}, "sites": [["Zn", "2i", 0.3878, 0.292, 0.3655], ["Co", "1a", 0, 0, 0], ["Co", "1c", 0, 0.5, 0], ["H", "2i", 0.0922, 0.7573, 0.7196], ["P", "2i", 0.4444, 0.2019, 0.7821], ["O", "2i", 0.0523, 0.2742, 0.2179], ["O", "2i", 0.2577, 0.2501, 0.9163], ["O", "2i", 0.2737, 0.774, 0.1168], ["O", "2i", 0.379, 0.9494, 0.6784], ["O", "2i", 0.4122, 0.3902, 0.6356]], "relaxed_in": "r²SCAN+U (U = 2.3 eV on Co)", "starting_structure": "a calculated one from the Materials Project"}, "ground_state": {"method": "r²SCAN+U", "program": "dft", "energy_above_hull_meV_per_atom": 0, "magnetic_order": "antiferromagnetic"}, "notes_on_the_results": {"notes": ["By Löwdin's projections, Co1's d orbitals hold 7.22 electrons, and dxy + dx²−y² − (dxz + dyz)/2 − dz² is +0.32, with z along the axis of Vzz; Co2's d orbitals hold 7.21 electrons, and dxy + dx²−y² − (dxz + dyz)/2 − dz² is +0.32, with z along the axis of Vzz. These counts move charge from anions to cations, so they compare only between sites with like neighbours, and to about 0.03 electron. A positive imbalance makes Vzz more positive, but uneven p orbitals, which aren't counted, often outweigh it.", "Where the asymmetry is near 1, Vzz's sign and axis say little.", "The remaining notes are on the crystal's structure and ground state.", "The electrons with a U may settle in several states, and this is the lowest that a search found in this cell."]}, "run_times": {"this_property": ["r²SCAN+U single point with electric field gradients (36 atoms, 112 k-points, spin-polarised): 89 s on 16 vCPUs (AMD EPYC).", "r²SCAN+U single point (36 atoms, 112 k-points, spin-polarised): 1.9 min on 16 vCPUs (AMD EPYC).", "Together these used 53 vCPU-minutes."]}}